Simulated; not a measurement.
{"formula": "TmCo4B4", "space_group": "P4_2/nmc", "property": "magnetic ground state among collinear orders", "method": {"name": "r²SCAN", "program": "our DFT code", "known_error": "On metals of V to Ni other than oxides and halides in our tests, it told rightly whether a magnet has a net moment or is an antiferromagnet in 82 of 96, made strong magnets' net moments 14% too large on average, and gave moments to 13 of 22 that have no magnetic order. Its competing phases and elements may have used one too. Put on one zero, their energies agreed within 0.13 meV per atom in nine of ten, but about one magnetic run in fifty ended in another state."}, "notes": ["The moments are spins alone, and a site's is that within a sphere whose radius is about 0.4 of its atom's shortest bond.", "Tm is calculated as trivalent, with its 4f electrons held in the core, so their moment and levels are left out. Its PAW file is pslibrary's, regenerated with an added f projector that was set by agreement with VASP.", "Plain r²SCAN's moments in the antiferromagnetic metals that we tested were about right where the measured ones are large, but 1 to 2 μB too high where those are about 2 μB or less. Plain r²SCAN also gives moments, small or large, to many metals that have no magnetic order."], "caution": "Some of these results are doubtful; see the notes after them.", "values": {"magnetic_order_without_4f_moments": "antiferromagnetic", "kind_of_order_is_decided_in_this_method": false, "net_moment_without_4f_moments_μB_per_formula_unit": 0.0, "site_moments_without_4f_moments_μB": {"Co": [0.62, -0.62]}, "list_of_orders": [{"order": "the ground state's order (spins opposed in none of the Co–Co pairs at 2.44 Å, 1/3 at 2.53 Å, half at 2.96 Å, all at 5.32 Å and half at 5.83 Å)", "energy_meV_per_magnetic_atom": -2.0}, {"order": "parallel spins", "energy_meV_per_magnetic_atom": 0}, {"order": "spins opposed in none of the Co–Co pairs at 2.44 Å, 1/3 at 2.53 Å, half at 2.96 Å, none at 5.32 Å and half at 5.83 Å", "energy_meV_per_magnetic_atom": 6.9}, {"order": "spins opposed in none of the Co–Co pairs at 2.44 Å, none at 2.53 Å, all at 2.96 Å, none at 5.32 Å and all at 5.83 Å", "energy_meV_per_magnetic_atom": 15.3}, {"order": "spins opposed in all of the Co–Co pairs at 2.44 Å, 2/3 at 2.53 Å, none at 2.96 Å, half at 5.32 Å and half at 5.83 Å (0.5 μB on Co)", "energy_meV_per_magnetic_atom": 21}]}, "structure": {"origin_choice": 2, "cell": {"a": 4.969, "c": 6.879}, "sites": [["Tm", "2a", 0.75, 0.25, 0.75], ["Co", "8g", 0.25, 0.5042, 0.6148], ["B", "8g", 0.25, 0.0741, 0.9097]], "relaxed_in": "r²SCAN", "starting_structure": "a calculated one from the Materials Project"}, "ground_state": {"method": "r²SCAN", "program": "our DFT code", "energy_above_hull_meV_per_atom": 0}, "notes_on_the_results": {"notes": ["By their coarse meshes of k-points, the list's energies can be several meV off.", "The magnetic order is undecided, since the lowest states are too close to rank with confidence. One of them has a net moment of 2.5 μB per formula unit, and the values are for another. Spins are parallel out to 2.44 Å, and opposed in 1/3 of the Co–Co pairs at 2.53 Å and in half at 2.94 Å.", "This is the lowest state found from 17 collinear starts. The list's distances and energies, per Co, are from rougher runs with fewer k-points, on the structure relaxed from parallel spins. With the two compared states relaxed and with the full k-points, this state lies 3.7 meV per Co below parallel spins. The list leaves out further states, from +26 up.", "In its magnetic order, a distortion shifts atoms by up to 0.01 Å, which is averaged out in the structure that is given."]}}